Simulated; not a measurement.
{"formula": "NH4HF2", "space_group": "Pmna", "property": "refractive index and optical absorption", "method": {"name": "r²SCAN+rVV10 by independent particles, moved to HSE06's gap, without excitons, local fields, phonons or spin–orbit coupling", "program": "dft", "known_error": "In our tests on three crystals of molecules or rare-gas atoms the refractive index was 6 to 9% too high, partly because their relaxed cells are denser than the measured ones."}, "notes": ["The onsets rest on HSE06's gap, which is too narrow in such crystals, and leave out excitons, which lower a real edge and so take back much of that error, or reverse it. In our two tests, that gap lay 0.3 and 0.4 eV above the measured edge of absorption.", "The remaining notes are on the crystal's structure and ground state.", "In a crystal of molecules, the gap in r²SCAN+rVV10 was typically 35 to 45% narrower than by G₀W₀ in our tests."], "structure": {"cell": {"a": 8.258, "b": 3.514, "c": 8.11}, "sites": [["N", "4g", 0.25, 0.4699, 0.25], ["H", "2a", 0, 0, 0], ["H", "2b", 0.5, 0, 0], ["H", "8i", 0.1578, 0.3608, 0.7059], ["H", "8i", 0.2067, 0.3005, 0.1562], ["F", "4e", 0.1376, 0, 0], ["F", "4h", 0, 0.0659, 0.6373]], "relaxed_in": "r²SCAN+rVV10", "starting_structure": "a measured one from the Crystallography Open Database"}, "values": {"refractive_index_at_long_wavelengths": 1.39, "electronic_permittivity": 1.94, "refractive_index_at_589_nm": 1.4, "refractive_index_at_589_nm_by_polarisation": {"along a": 1.4, "along b": 1.38, "along c": 1.4}, "birefringence_at_long_wavelengths": 0.02, "birefringence_at_589_nm": 0.02, "abbe_number": 120, "onset_of_direct_absorption_at_1_per_μm_eV": 9.47, "onset_above_band_gap_eV": 0.18, "onset_of_direct_absorption_at_10_per_μm_eV": 10.02, "direct_absorption_at_589_nm_per_μm": 0, "efficiency_of_an_ideal_solar_cell_0.5_μm_thick_by_direct_absorption_percent": 0.0}, "measured": ["Measured: refractive index 1.39 (solid, at 589 nm, single value).", "Measured: refractive index 1.39 (solid, at 589 nm).", "Measured: refractive index 1.39 (solid, at 589 nm, anisotropic crystal)."], "ground_state": {"method": "r²SCAN+rVV10", "program": "dft", "energy_above_hull_meV_per_atom": 0, "magnetic_order": "none"}, "notes_on_the_results": {"notes": ["Every transition is moved up by 1.59 eV, which makes the least direct gap 9.31 eV, as in HSE06. The band gap in HSE06 is 9.29 eV, and without phonons nothing is absorbed between the two.", "The transition across r²SCAN+rVV10's least direct gap, at Γ, is forbidden or nearly so: its Kane energy 2|p|²/m is under 0.01 eV. The first transition at that point whose mean Kane energy is 1 eV or more lies 0.15 eV higher.", "Some polarisation reaches 1 per μm at 9.44 eV, and at 9.70 eV all of them do, a spread of 0.25 eV. By axis, it is first reached at 9.48 eV along a, 9.70 eV along b and 9.44 eV along c.", "Up to 16 eV, the mean ε₂, smoothed by 0.1 eV, has a peak of 1.4 at 14.8 eV.", "The remaining notes are on the crystal's structure and ground state.", "Its volume ends 7% smaller than in the measured structure from which it began. The calculation leaves out thermal and zero-point expansion."]}, "run_times": {"this_property": ["HSE06 single point (32 atoms, 32 k-points): 14 s on 16 vCPUs (AMD EPYC).", "r²SCAN+rVV10 single point with independent-particle optics (32 atoms, 72 k-points, 36-point k-mesh for the optics, 125 bands, k·p interpolation between the k-points): 57 s on 4 vCPUs (AMD EPYC).", "r²SCAN+rVV10 single point with independent-particle optics (32 atoms, 72 k-points, 1 k-point for the optics, 57 empty bands): 22 s on 4 vCPUs (AMD EPYC).", "Together these used 9.0 vCPU-minutes."]}}